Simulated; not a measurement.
{"formula": "RhAl", "space_group": "Pm-3m", "property": "dilute substitutional solute", "of": {"solute": "Zn"}, "method": {"name": "r²SCAN supercell, relaxed in a fixed cell and corrected for its strain", "program": "dft", "known_error": "In pure non-magnetic metals, plain r²SCAN missed 22 measured heats of solution by 0.13 eV on average and up to 0.5, 32 changes of volume by 0.6 Å³ and up to 3.8, with transition metals' the worst, and 18 bindings with a vacancy by 0.07 eV and up to 0.2, and all three heats at saturation were 0.3 to 0.7 eV too high; no compound was checked."}, "notes": ["One atom of Zn took the place of one of Al or Rh in a supercell of 64 atoms that repeats every 10.3 Å, and the atoms were relaxed in the fixed cell. Each of two unlike sites was calculated."], "structure": {"cell": {"a": 2.978}, "sites": [["Rh", "1a", 0, 0, 0], ["Al", "1b", 0.5, 0.5, 0.5]], "relaxed_in": "r²SCAN", "starting_structure": "a calculated one from the Materials Project"}, "values": {"replaces": "Al", "heat_of_solution_from_its_element_eV": -1.5, "chemical_potential_of_the_replaced_atom_for_that_heat_from_its_element_eV": -2.33, "heat_of_solution_at_saturation_eV": -0.13, "change_of_volume_Å3_per_solute_atom": -0.3, "strongest_binding_with_a_neighbouring_vacancy_that_is_not_rare_at_that_chemical_potential_eV": -0.22, "that_vacancy_is_of": "Al"}, "ground_state": {"method": "r²SCAN", "program": "dft", "energy_above_hull_meV_per_atom": 0, "magnetic_order": "none"}, "notes_on_the_results": {"notes": ["Its heat of solution on Al is −1.50 eV, counted from hcp Zn (space group P6_3/mmc), so dissolving it gives off heat. That is for the growth of the host that favours the solute most, with a chemical potential, counted from the element at 0 K, of −2.33 eV for Al, in equilibrium with elemental Rh. The heat would be 0.76 eV on Rh, in the growth that favours each. So those differences needn't be site preferences. The Zn prefers the site of Al to that of Rh by 4.29 eV where the host is grown poorest in Al, and the site of Al to that of Rh by 0.23 eV where it is poorest in Rh. At saturation the heat on Al is −0.13 eV, with chemical potentials, counted from the elements at 0 K, of −1.37 eV for Zn and −2.33 eV for Al, in equilibrium with solid Rh₆ZnAl₅ from Alexandria. That heat depends on how stable solid Rh₆ZnAl₅ really is, for which only a predicted structure was used. With little or no cost even then, it may dissolve far beyond the dilute limit, or form a compound that isn't listed.", "With the Zn on Al, relaxing moves the nearest atoms: 8 Rh by 0.02 Å outwards; 6 Al by 0.01 Å inwards. The Zn stays on the site, and as nearest neighbours has 8 Rh at 2.60 Å and 6 Al at 2.96 Å. By the cell's stress and the host's bulk modulus, each atom of Zn would shrink the crystal by 0.3 Å³, or 2% of a mean atom's volume. This state has no moments, and no run started with one on the solute.", "On Rh the Zn would change the volume by +2.3 Å³, and has 8 Al at 2.60 Å and 6 Rh at 2.97 Å.", "Its binding energy with a vacancy of Al at 2.98 Å is −0.22 eV, so they repel. There the Zn, which is on Al, moves 0.06 Å towards the empty site. With other neighbours it is −0.09 eV for Rh at 2.58 Å. Each is counted from the solute and the vacancy in cells of their own, with every cell corrected for its strain. A lone vacancy takes −0.20 eV on Al and 2.01 eV on Rh, in the growth for which the heat of solution is given. A kind that takes over 0.3 eV more than the cheapest is rare, and its binding doesn't count.", "No site between the atoms was calculated. Each cell was relaxed again after the Zn, or a lone vacancy's neighbour, had been pushed 0.3 Å off its place, so that no symmetry could hold it. That gained no more than 0.02 eV. A lower form may still have been missed. Zero-point motion and the entropy of vibrations are left out."]}, "run_times": {"this_property": ["Choice of a supercell: 5 s on 16 vCPUs (AMD EPYC).", "r²SCAN single point, 3 runs (2 atoms, 6,912 k-points): 6 to 7 s each on 4 vCPUs (AMD EPYC), summing to 19 s.", "r²SCAN single point, 12 runs: from 17 s (64 atoms, 3×3×3 k-mesh, spin-polarised) to 76 s (63 atoms, 6×6×6 k-mesh) on 16 vCPUs (AMD EPYC), summing to 7.5 min.", "r²SCAN relaxation in a fixed cell, 18 runs (3×3×3 k-mesh): from 9 s to 91 s (both of those: 63 atoms, 5 steps) on 16 vCPUs (AMD EPYC), summing to 10 min.", "Together these used 4.8 vCPU-hours.", "Its runs, timed or not, include those on the perfect crystal, but not any shared ones behind its elements' energies and its competing phases."]}}